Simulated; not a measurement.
{"molecule": "SnCl3(OSiMe3)", "what": "The cross section and rate for the ionisation of trichloro(trimethylsiloxo)tin by electrons, with its polarisability, in the gas", "formula": "C3H9Cl3OSiSn", "ligands": {"OSiMe3": "trimethylsiloxo"}, "about": "Each species is calculated as one molecule in vacuum, in its lowest form found. Molecules are chosen to fill series, and some have never been made.", "series": ["The ions of MCl3(OSiMe3), in the gas", "The ions of Sn(OSiMe3)X3, in the gas", "The ions of SnCl3X, in the gas"], "method": {"structure": "The lowest form found of the neutral, a singlet, from starts that the learned potential OrbMol-v2 proposed. It was relaxed in ωB97X-D3(BJ), in PySCF.", "cross_section": "The binary-encounter-Bethe (BEB) model of Kim and Rudd (Phys. Rev. A 50, 3954), a formula with no fitted constant, on the binding and kinetic energies of Hartree–Fock orbitals from PySCF 2.15.1. Those are in def2-TZVP. The level with the largest share (94%) of the orbital that ωB97X-D3(BJ)'s ion lacks is moved to ωB97M-V's vertical ionisation energy, as is any that lies above that, and the others keep Hartree–Fock's energies, which are often too deep. The rates depend strongly on those levels, so they're rougher than the peak. It's the total over all the ions that a collision gives, but leaves out excitation followed by autoionisation. Orbitals of like energies are listed together. Atoms beyond Ne have that basis uncontracted, and SBKJC core potentials, after Huo and Kim (Chem. Phys. Lett. 319, 576). Ionisation from those cores is left out.", "on_G₀W₀'s_levels": "The same sum, on ωB97X-D3(BJ)'s orbitals in that basis, with their binding energies from PySCF's G₀W₀ (density-fitted, by analytic continuation), and with no level moved. Each estimates a band of the photoelectron spectrum, without spin–orbit coupling, though beyond about 20 eV a real band often breaks up into satellites. Levels that DFT puts deeper than 40 eV only keep DFT's energies, and are marked so. A level's make-up is Löwdin's, in the free atoms' orbitals.", "dipole_and_polarisability": "ωB97M-V without its VV10 term, in PySCF, with all electrons in x2c-TZVPPall and diffuse functions. The polarisability is the electronic part alone, from the dipole in small static fields."}, "checks_against_measurements": ["On 13 measured peak cross sections of main-group molecules (etchants, CO2 and halides of Si, Ga, Ge and Sn), BEB on Hartree–Fock's levels is off by a mean of 1.54 Å² (20.6%), and it misses the limits that were set beforehand (20% in values, 50% in their differences, and 85% of those with the right sign). Its mean signed error is -9.8%, and its largest is 3.71 Å². Its differences between related molecules are 38% off, and 10 of the 11 that are clearly not zero have the right sign. On those 13, BEB on G₀W₀'s levels is off by 22.7%, and misses the limits too. On 7 more (alcohols, oxides of nitrogen and C2H2), which are too few to judge, the two are off by 12.5% and 20.6%, or 16.1% and 19.5% with a rough value for SiMe4.", "The rates, and the cross sections away from the peak, aren't checked.", "On 240 measured photoelectron bands up to 20 eV, of 50 small closed-shell molecules with no metal (matched in order), G₀W₀ is off by a mean of 0.24 eV (1.6%) and at most 1.0 eV, which passes the limit of 3% that was set beforehand. On 58 measured first bands of closed shells, many with heavy atoms, G₀W₀ is off by a mean of 0.15 eV (1.3%) and at most 0.5 eV, which passes the limit of 3% that was set beforehand. Radicals' aren't checked.", "On 16 measured polarisabilities (of hydrides, halides, three metallocenes and OsO4), ωB97M-V is off by a mean of 0.31 Å³ (3.6%), which passes the limit of 6% that was set beforehand, as do its trends. It had no case like this one, so this counts as unchecked."], "vertical_ionisation_energy_eV": {"ωB97M-V": 10.39, "PBE0-D3(BJ)": 10.08, "r²SCAN-D4": 9.79, "B2GP-PLYP-D3(BJ)": 10.37}, "Hartree–Fock_orbitals_[binding_eV,kinetic_eV,electrons]": [[11.8, 33.4, 4, "moved to the ionisation energy"], [13.0, 23.9, 6], [13.4, 24.5, 6], [14.1, 38.8, 4], [14.7, 26.5, 6], [14.9, 23.9, 2], [15.3, 26.1, 4], [15.9, 29.8, 4], [16.0, 25.9, 2], [17.6, 27.6, 2], [19.6, 31.4, 2], [25.3, 32.9, 4], [26.4, 29.5, 2], [29.8, 14.6, 4], [30.4, 13.7, 2], [35.7, 70.5, 2], [304.9, 435.9, 6], [559.6, 794.5, 2]], "BEB_cross_section_Å²": {"12 eV": 0.384, "15 eV": 2.09, "20 eV": 7.9, "30 eV": 16.1, "50 eV": 23.0, "70 eV": 24.4, "100 eV": 23.7, "200 eV": 18.6, "500 eV": 10.8, "1000 eV": 6.5}, "its_peak": {"eV": 74, "Å²": 24.4}, "BEB_rate_coefficient_for_Maxwellian_electrons_m³_per_s": {"kT = 2 eV": {"value": 3.3e-16, "with_the_methods'_highest_and_lowest_ionisation_energies": [3.3e-16, 4.2e-16]}, "kT = 3 eV": {"value": 3.4e-15, "with_the_methods'_highest_and_lowest_ionisation_energies": [3.4e-15, 3.9e-15]}, "kT = 5 eV": {"value": 2.7e-14, "with_the_methods'_highest_and_lowest_ionisation_energies": [2.7e-14, 2.9e-14]}, "kT = 10 eV": {"value": 1.6e-13, "with_the_methods'_highest_and_lowest_ionisation_energies": [1.6e-13, 1.6e-13]}}, "on_G₀W₀'s_levels": {"G₀W₀_levels_[binding_eV,kinetic_eV,electrons,make-up]": [[10.9, 36.8, 4, "58% C 2p"], [12.2, 24.2, 6, "98% Cl 3p"], [12.5, 26.9, 6, "83% Cl 3p"], [12.7, 40.3, 4, "43% O 2p, 24% Cl 3p"], [13.8, 28.3, 4, "50% C 2p, 32% H 1s"], [14.0, 24.4, 2, "43% Cl 3p, 27% C 2p"], [14.0, 25.1, 2, "39% C 2p, 29% Cl 3p"], [14.4, 24.8, 4, "40% C 2p, 24% H 1s"], [14.7, 27.5, 4, "36% C 2p"], [14.9, 24.3, 2, "45% C 2p, 22% H 1s"], [16.1, 27.8, 2, "25% Cl 3p, 22% C 2p"], [17.8, 27.8, 2, "33% O 2p, 23% Cl 3p"], [22.3, 33.8, 4, "52% C 2s, 37% H 1s"], [23.2, 30.0, 2, "48% C 2s, 32% H 1s"], [25.2, 14.7, 4, "88% Cl 3s"], [25.9, 14.3, 2, "81% Cl 3s"], [30.0, 69.8, 2, "74% O 2s"], [279.0, 435.5, 6, "99% C 1s", "DFT's"], [523.1, 793.9, 2, "100% O 1s", "DFT's"]], "BEB_cross_section_Å²": {"12 eV": 0.225, "15 eV": 2.97, "20 eV": 9.67, "30 eV": 18.8, "50 eV": 26.0, "70 eV": 27.3, "100 eV": 26.2, "200 eV": 20.4, "500 eV": 11.7, "1000 eV": 7.06}, "its_peak": {"eV": 70, "Å²": 27.3}, "BEB_rate_coefficient_for_Maxwellian_electrons_m³_per_s": {"kT = 2 eV": 4e-16, "kT = 3 eV": 4.2e-15, "kT = 5 eV": 3.2e-14, "kT = 10 eV": 1.8e-13}, "agreement": "Its first level, at 10.80 eV, is 4% above ωB97M-V's vertical ionisation energy. Its peak is 12% above that on Hartree–Fock's levels, and its rate at kT = 3 eV is 23% above theirs."}, "in_ωB97M-V": {"dipole_moment_D": 1.9, "mean_polarisability_Å³": 21.0}, "atoms_in_ωB97X-D3(BJ)_Å": "Sn 0.000 0.000 0.000; Cl 1.344 -1.778 -0.491; Cl -2.106 -0.420 -0.755; Cl -0.053 0.276 2.270; C 3.236 1.442 0.380; Si 1.937 2.534 -0.401; C 2.571 3.328 -1.958; C 1.345 3.809 0.822; O 0.638 1.583 -0.847; H 4.117 2.040 0.662; H 2.866 0.956 1.298; H 3.571 0.654 -0.314; H 1.783 3.928 -2.440; H 3.421 3.995 -1.740; H 2.909 2.568 -2.679; H 0.548 4.433 0.386; H 0.945 3.329 1.729; H 2.169 4.475 1.126", "run_times": ["ωB97X-D3(BJ) relaxations of a neutral species, with its vibrations, and its single points in four functionals and with spin–orbit coupling, and its ions at that structure, its Hartree–Fock orbitals and its dipole in small fields, in PySCF (18 atoms): 665 s on 16 vCPUs (AMD EPYC).", "ωB97X-D3(BJ) single points of a neutral and its cation, with the neutral's Hartree–Fock orbitals and G0W0 levels, in PySCF (18 atoms): 377 s on 16 vCPUs (AMD EPYC)."]}